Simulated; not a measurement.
{"formula": "Ga2SbAs", "space_group": "I-42d", "property": "point defect", "of": {"defect": "O on As's site"}, "method": {"name": "r²SCAN+rVV10 supercell at one k-point, searched from several starting structures in PBEsol, corrected for its size, and set against HSE06's band edges", "program": "VASP 6.6.1, with our DFT code for the band edges and the permittivity, and pydefect 0.10.1 for the correction", "known_error": "Twenty donors' levels were 0.15 eV from measured ones on average, but the seven deeper than 0.1 eV were 0.4 off and the worst 1.4; formation energies were 0.5 eV off for Schottky and Frenkel pairs, nearly all in halides, and a like calculation of neutral oxygen vacancies was 0.8 eV off."}, "notes": ["Charges from +1 to −3 were calculated, in a supercell of 48 atoms whose images lie 11.0 Å apart. There, at one mean-value k-point, away from Γ, VASP relaxed 17 defect structures with PBEsol, and then, with r²SCAN+rVV10, the best at each charge that the defect held. A relaxation stops, often at its first step in the second functional, once it is predicted to gain under 4 meV more in the first or 8 meV in the second, and that gain is counted. One that runs out of steps may have up to 50 meV left. The size correction (after Kumagai and Oba) uses a static permittivity of 15.0 to 15.2 by axis.", "O₂ is taken as no richer than at 1000 K and 1 bar, and all else is at 0 K.", "Only the nearest neighbours are listed, so longer bonds may be left out.", "The remaining notes are on the crystal's structure and ground state.", "Without spin–orbit coupling, a narrow gap in r²SCAN+rVV10 of a compound of Sb, Te, Hg or Tl can be too wide as well as too narrow.", "With spin–orbit coupling a gap in r²SCAN+rVV10 is usually too narrow, so it needn't be nearer the real one than the gap without."], "structure": {"cell": {"a": 5.88, "c": 11.717}, "sites": [["Ga", "8d", 0.2749, 0.25, 0.125], ["Sb", "4a", 0, 0, 0], ["As", "4b", 0, 0, 0.5]], "relaxed_in": "r²SCAN+rVV10", "starting_structure": "a calculated one from the Alexandria database"}, "values": {"host_band_gap_eV": 1.07, "stable_charges": [1, -1], "transition_levels": [{"charges": "+1/-1", "above_valence_band_eV": 0.33, "below_conduction_band_eV": 0.74}], "formation_energy_with_fermi_level_at_valence_band_top_eV": {"+1": 2.06, "0": 2.52, "-1": 2.71, "-2": 4.08, "-3": 5.58}, "formation_energy_with_fermi_level_in_mid_gap_eV": 2.18, "growth_for_these_energies": {"favours_the_defect": "most", "chemical_potentials_from_elements_at_0_K_eV": {"O": -3.59, "As": -0.88}, "in_equilibrium_with": ["the phases into which the crystal would decompose, in its place", "solid GaSb from the Materials Project", "solid GaO from our own calculations"]}, "capture_of_a_carrier": {"charge_before": 1, "captures": "electron", "zero_phonon_line_eV": 0.6, "relaxation_energy_eV": 0.06, "mean_phonon_energy_meV": null, "huang_rhys_factor": null, "classical_barrier_to_nonradiative_capture_eV": null, "emission_peak_if_radiative_eV": 0.54, "emission_width_at_300_K_eV": 0.13}}, "ground_state": {"method": "r²SCAN+rVV10", "program": "our DFT code", "energy_above_hull_meV_per_atom": 17, "magnetic_order": "none"}, "notes_on_the_results": {"notes": ["Aligned by the mean electrostatic potential, HSE06's valence-band top lies 0.14 eV below r²SCAN+rVV10's, and its conduction-band bottom 0.25 eV above r²SCAN+rVV10's, whose gap is 0.68 eV with the supercell's settings. These values leave out spin–orbit coupling, which narrows the ground state's gap by 0.15 eV. Unless it is said below, a deep level stays put while those edges move, so its depth changes by that edge's shift.", "The level (+1/−1) takes more than one electron at once (negative U), and there the charge 0 lies 0.14 eV higher.", "At a charge of +1, it has 4 Ga at 2.14 to 2.17 Å, where As had 4 Ga at 2.46 Å. At a charge of −1, it has 3 Ga at 1.93 to 2.09 Å, where As had 4 Ga at 2.46 Å (of which 1 Ga is now 3.16 Å away), and lies 0.8 Å off the site, and one Ga atom has moved 1.0 Å towards the defect's site.", "At a charge of −3 it or the atoms near it can rearrange, but the best such structure that was found misses being stable by 0.74 eV where it comes nearest: it has 3 Ga at 1.90 to 2.08 Å, where As had 4 Ga at 2.46 Å (of which 1 Ga is now 3.19 Å away), and lies 1.1 Å off the site, and 2 Ga atoms have moved 0.9 to 1.0 Å towards the defect's site.", "These energies put the crystal 17 meV per atom above its competing phases of other formulas, which is within the functional's error, so it is taken as level with them, which narrows the chemical potentials' range or fixes them.", "At a charge of +1 the defect can capture an electron from the conduction-band bottom, which frees 0.60 eV. The atoms then move, by 1.5 amu^½ Å in mass-weighted distance, and give 0.06 eV to phonons, so the emission peaks at 0.54 eV. They relax too little within the cell for the phonons' energy to be told from noise, but by a classical estimate the band is 0.13 eV wide at half its height at 300 K. As it came, that energy is 21 meV, for a Huang–Rhys factor of 2.8, which is only for information. The two states' parabolas cross 1.2 eV up, which is the classical barrier to capture without light. Any error in HSE06's gap passes into these energies. This capture is at the level (+1/0), 0.47 eV above the valence-band top and 0.60 eV below the conduction-band bottom. That isn't among the levels above, since the state at a charge of 0 misses being stable by 0.14 eV where it comes nearest. In that state, with one unpaired electron and 43% of the atoms' spin on four Ga and one O, it has 4 Ga at 2.12 to 2.15 Å, where As had 4 Ga at 2.46 Å. With so little relaxation the barrier can't be told from noise either. In our tests in GaN, this method's emission peaks were 0.15 to 0.9 eV too low."]}, "run_times": {"this_property": ["Our DFT code, r²SCAN single point, 2 runs (8 atoms): 12 s (200 k-points) and 13 s (75 k-points) on 4 vCPUs.", "Our DFT code, r²SCAN single point with band energies, 3 runs (8 atoms): from 8 s (5×5×5 k-mesh, bands at 4 k-points) to 15 s (147 k-points, bands at 3 k-points) on 4 vCPUs (Intel Xeon), summing to 37 s.", "Our DFT code, HSE06 single point with band energies (8 atoms, 75 k-points, bands at 2 k-points): 61 s on 16 vCPUs (AMD EPYC).", "Our DFT code, r²SCAN DFPT Γ-point phonons, permittivity and Born charges with their ground state (8 atoms, 200 k-points, further k-points of its own for the field's response): 78 s on 16 vCPUs (AMD EPYC).", "pydefect, finite-size charge corrections, 19 runs: 2 to 4 s each on 4 vCPUs, summing to 44 s.", "Its runs, timed or not, include those on the perfect crystal, and any on an element, but not those behind its hull of competing phases."]}}